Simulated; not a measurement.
{"formula": "FrCl5", "space_group": "C2/m", "property": "spin–orbit splittings at the band edges", "method": {"name": "r²SCAN with spin–orbit coupling", "program": "dft", "known_error": "In our tests on 11 semiconductors with no atom heavier than tellurium, r²SCAN's split-off energies were typically 5% under the measured ones (in Carrier and Wei, arXiv:cond-mat/0403409), while its gaps are usually too narrow, and its spin splittings have had only one test against measurement (Sakano et al., arXiv:1205.3005)."}, "notes": ["The bands, and so the gap, were made self-consistent with spin–orbit coupling, with no atom moved.", "The crystal has an inversion, which with time reversal keeps every level twofold, so no band's spins are split.", "Coordinates of k are in the reciprocal axes of the conventional cell.", "The remaining notes are on the crystal's structure and ground state.", "Nearly all the compounds of Fr from which the hull is built are copies of like elements' compounds, so a missing competing phase is likelier than usual.", "DFT overbinds the Cl₃⁻ ion. In our test of the free ion, Cl⁻ and Cl₂ bind by 1.07 eV in CCSD(T), but by 1.50 in r²SCAN and 1.29 in HSE06. So a crystal that holds it can seem more stable than it is, by about that difference for each ion. In our tests on three salts of Br₃⁻ and I₃⁻, which are measured from the solid halogens, r²SCAN and HSE06 differed by under 0.1 eV, against 0.6 to 0.7 for those of F₃⁻.", "The gap of a halide in r²SCAN+rVV10 is typically 25 to 35% too narrow, by our tests."], "caution": "The crystal's structure or ground state is in some doubt; see the notes after the results.", "values": {"r²SCAN_gap_without_the_coupling_eV": 2.52, "r²SCAN_gap_with_the_coupling_eV": 2.51, "valence_top_at": "zone-boundary point k = (0.5, 0.5, −0.5)", "conduction_bottom_at": "zone-boundary point k = (0, 0, 0.5)", "valence_spin_splitting_meV": 0, "valence_spin_splitting_coefficient_α_eV_Å": 0, "conduction_spin_splitting_meV": 0, "conduction_spin_splitting_coefficient_α_eV_Å": 0}, "structure": {"cell": {"a": 9.266, "b": 6.651, "c": 7.421, "beta": 126.18}, "sites": [["Fr", "2a", 0, 0, 0], ["Cl", "2c", 0, 0, 0.5], ["Cl", "4i", 0.285, 0, 0.8228], ["Cl", "4i", 0.4442, 0, 0.5856]], "relaxed_in": "r²SCAN+rVV10", "starting_structure": "a guess, made by putting other elements into another crystal's structure, with its cell estimated from like compounds, by learned potentials and a fit to DFT's volumes"}, "ground_state": {"method": "r²SCAN+rVV10", "program": "dft", "energy_above_hull_meV_per_atom": 0, "magnetic_order": "none"}, "notes_on_the_results": {"notes": ["Without the coupling, neither edge is a threefold level that lies clear of the other bands, so no split-off energy is given.", "The remaining notes are on the crystal's structure and ground state.", "The crystal's relaxation began in space group Cm with 6 atoms in the primitive cell, and ended within 0.03 Å of the higher symmetry of space group C2/m.", "The crystal's strongest bonds, judged by their lengths, formed layers before its relaxation, and now form a three-dimensional network."]}, "run_times": {"this_property": ["r²SCAN single point, 2 runs (6 atoms): 9 s (48 k-points) and 17 s (245 k-points) on 4 vCPUs (Intel Xeon).", "r²SCAN single point with band energies, 3 runs (6 atoms, 48 k-points): from 11 s (bands at 72 k-points) to 15 s (bands at 120 k-points) on 4 vCPUs (Intel Xeon), summing to 39 s.", "r²SCAN+SOC single point with band energies (6 atoms, 48 k-points, with a search for the band edges over many further k-points): 76 s on 16 vCPUs (Intel Xeon).", "Together these used 25 vCPU-minutes."]}}